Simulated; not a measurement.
{"formula": "Sr2InNbO6", "space_group": "C2/m", "property": "relaxed structure and formation energy", "method": {"name": "r²SCAN", "program": "dft", "known_error": "On oxides and halides in our tests, it missed measured formation enthalpies by 0.07 eV per atom and volumes by 1% on average. Its competing phases and elements may have used one too. Put on one zero, their energies agreed within 0.13 meV per atom in nine of ten, but about one magnetic run in fifty ended in another state."}, "notes": ["A learned potential took the relaxation's first steps, and DFT finished it. No distortion of lower symmetry was looked for, except any that an order of spins or orbitals brings, so the crystal may be unstable against one.", "The hull is built from a list of measured and predicted phases of these elements, in the same method. Most of those were relaxed by a learned potential and then loosely by DFT, which in a few left the potential's cell as it was.", "In our tests the cohesive energies of 22 transition metals missed by 0.4 eV per atom on average, and a compound carries its elements' errors in proportion.", "A label such as O1 counts that element's sites, in the structure's order.", "In a wide-gap oxide of Ti, V, Nb, Ta, Mo or W, the gap in r²SCAN is typically 0 to 15% below the measured edge of absorption, by our tests."], "caution": "Some of these results are doubtful; see the notes after them.", "structure": {"cell": {"a": 9.924, "b": 5.746, "c": 5.786, "beta": 125.39}, "sites": [["Sr", "4i", 0.2496, 0, 0.7409], ["In", "2a", 0, 0, 0], ["Nb", "2d", 0, 0.5, 0.5], ["O", "4i", 0.261, 0, 0.1843], ["O", "8j", 0.0418, 0.2584, 0.303]], "relaxed_in": "r²SCAN", "before_relaxation": {"source": "a calculated one from the Alexandria database", "space_group": "C2/m", "cell": {"a": 10.044, "b": 5.819, "c": 5.852, "beta": 125.28}, "sites": [["Sr", "4i", 0.2495, 0, 0.7389], ["In", "2a", 0, 0, 0], ["Nb", "2d", 0, 0.5, 0.5], ["O", "4i", 0.2611, 0, 0.1797], ["O", "8j", 0.045, 0.2578, 0.3058]]}}, "values": {"formation_energy_eV_per_atom": -2.895, "energy_above_hull_meV_per_atom": 0, "cohesive_energy_eV_per_atom": 5.84, "band_gap_eV": 4.13, "gap_is_direct": true, "least_direct_gap_eV": 4.13, "density_g_per_cm3": 5.91, "volume_Å3_per_atom": 13.45, "magnetic_order": "none", "dimensions_of_bonding": 3, "is_polar": false, "nearest_neighbours_Å": {"Nb–O": 1.99, "In–O": 2.15, "Sr–O": 2.5}, "neighbours": {"Sr": "11 O at 2.50 to 3.16 Å [1 more O at 3.29 Å]", "In": "6 O (4 at 2.15 and 2 at 2.16 Å) [InO₆ octahedron]", "Nb": "6 O at 1.99 Å [NbO₆ octahedron]", "O1": "1 Nb at 1.99 Å, 1 In at 2.16 Å (Nb–O–In 155°) and 3 Sr (1 at 2.50 and 2 at 2.92 Å)", "O2": "1 Nb at 1.99 Å, 1 In at 2.15 Å (Nb–O–In 161°) and 4 Sr (2 at 2.61 to 2.62 and 2 at 3.13 to 3.16 Å)"}, "shortest_distances_of_other_pairs_Å": {"Sr–Nb": 3.48, "Sr–In": 3.5}, "lowest_mixture_of_other_formulas": [{"formula": "Sr5Nb4O15", "space_group": "P-3c1", "share_of_atoms": 0.4, "formation_energy_eV_per_atom": -3.215, "structure_is_from": "the Materials Project"}, {"formula": "SrIn2O4", "space_group": "Pnma", "share_of_atoms": 0.35, "formation_energy_eV_per_atom": -2.242, "structure_is_from": "the Materials Project"}, {"formula": "Sr4Nb2O9", "space_group": "P6_3/m", "share_of_atoms": 0.25, "formation_energy_eV_per_atom": -3.182, "structure_is_from": "the Materials Project"}], "energy_above_that_mixture_meV_per_atom": -28}, "measured": ["Measured on Sr2NbInO6 (P21/c): volume 13.36 Å³/atom (diffraction)."], "notes_on_the_results": {"notes": ["Through its 11 O, Sr shares faces with 4 Sr, 3 In and 3 Nb, edges with 2 Sr, 1 In and 1 Nb, and corners with 10 Sr. Through its 6 O, In shares faces with 6 Sr, edges with 2 Sr, and corners with 6 Nb. Through its 6 O, Nb shares faces with 6 Sr, edges with 2 Sr, and corners with 6 In.", "The formation energy is relative to fcc Sr (ferromagnetic in r²SCAN, unlike the real metal; the moments lower that metal by about 8 meV per Sr atom), tetragonal In, bcc Nb and O₂ molecules.", "Another structure of this formula, a measured one (COD 1528928) in space group P2_1/c, lies 4 meV per atom below the crystal, which counts as a tie, and has nearly the same volume.", "No moments survive from a start with parallel spins.", "The band gap is direct, at the zone-boundary point k = (1, 0, 0). Here k is in the reciprocal axes of the conventional cell."]}, "run_times": {"relaxation_and_ground_state": ["The learned potential PET-MAD, first guess at the structure, which DFT may not use (10 atoms): 16 s on 4 vCPUs (Intel Xeon).", "r²SCAN single point, 2 runs (10 atoms): 13 s (4×4×4 k-mesh, spin-polarised) and 16 s (300 k-points) on 4 vCPUs (AMD EPYC).", "r²SCAN relaxation (10 atoms, 4×4×4 k-mesh, 4 steps): 14 s on 4 vCPUs (AMD EPYC).", "r²SCAN single point with band energies, 2 runs (10 atoms, 4×4×4 k-mesh): 11 s (bands at 23 k-points) and 18 s (bands at 134 k-points) on 4 vCPUs (AMD EPYC).", "Together these used 5.9 vCPU-minutes."]}}